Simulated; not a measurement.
{"formula": "Sc3N2", "space_group": "R-3m", "property": "relaxed structure and formation energy", "method": {"name": "r²SCAN", "program": "dft", "known_error": "On compounds other than oxides and halides in our tests, it missed measured formation enthalpies by 0.06 eV per atom and volumes by 1.6% on average. Its competing phases and elements may have used one too. Put on one zero, their energies agreed within 0.13 meV per atom in nine of ten, but about one magnetic run in fifty ended in another state."}, "notes": ["A learned potential took the relaxation's first steps, and DFT finished it. No distortion of lower symmetry was looked for, except any that an order of spins or orbitals brings, so the crystal may be unstable against one.", "The hull is built from a list of measured and predicted phases of these elements, in the same method. Most of those were relaxed by a learned potential and then loosely by DFT, which in a few left the potential's cell as it was.", "In our tests the cohesive energies of 22 transition metals missed by 0.4 eV per atom on average, and a compound carries its elements' errors in proportion.", "The states at the Fermi level are averaged over about 0.1 eV.", "A label such as Sc1 counts that element's sites, in the structure's order.", "The formation energy is relative to hcp Sc (ferromagnetic in r²SCAN, unlike the real metal; the moments lower it by about 40 meV per atom) and N₂ molecules."], "caution": "Some of these results are doubtful; see the notes after them.", "values": {"formation_energy_eV_per_atom": -1.737, "energy_above_hull_meV_per_atom": 24, "cohesive_energy_eV_per_atom": 6.07, "band_gap_eV": 0.0, "states_at_fermi_level_per_eV_per_atom": 0.51, "unenhanced_sommerfeld_coefficient_mJ_per_K2_per_mol_of_atoms": 1.21, "density_g_per_cm3": 3.8, "volume_Å3_per_atom": 14.24, "magnetic_order": "antiferromagnetic", "kind_of_order_is_decided_in_this_method": true, "net_moment_μB_per_formula_unit": 0.0, "dimensions_of_bonding": 3, "is_polar": false, "nearest_neighbours_Å": {"Sc–N": 2.18}, "neighbours": {"Sc1": "6 N at 2.28 Å and 12 Sc (6 at 3.11 and 6 at 3.21 Å) [ScN₆ octahedron]", "Sc2": "3 N at 2.18 Å and 12 Sc (3 at 3.11, 6 at 3.21 and 3 at 3.52 Å)", "N": "6 Sc (3 at 2.18 and 3 at 2.28 Å)"}, "lowest_mixture_of_other_formulas": [{"formula": "Sc6N5", "space_group": "C2/m", "share_of_atoms": 0.88, "formation_energy_eV_per_atom": -2.002, "structure_is_from": "Alexandria"}, {"formula": "Sc", "share_of_atoms": 0.12}], "energy_above_that_mixture_meV_per_atom": 24}, "structure": {"cell": {"a": 3.208, "c": 23.96}, "sites": [["Sc", "3a", 0, 0, 0], ["Sc", "6c", 0, 0, 0.2292], ["N", "6c", 0, 0, 0.3891]], "relaxed_in": "r²SCAN", "before_relaxation": {"source": "a calculated one, made by putting other elements into a structure from the Materials Project or the Crystallography Open Database and relaxing it with the learned potential PET-OMat", "space_group": "R-3m", "cell": {"a": 3.222, "c": 23.927}, "sites": [["Sc", "3a", 0, 0, 0], ["Sc", "6c", 0, 0, 0.2292], ["N", "6c", 0, 0, 0.3898]]}}, "notes_on_the_results": {"notes": ["Another structure of this formula, one from Alexandria in space group P-3m1, lies 11 meV per atom below the crystal. That structure has a formation energy of −1.748 eV per atom and 14.1 Å³ per atom, and is listed with 5 atoms in its primitive cell. On its own mesh of k-points, that structure's gap is zero in r²SCAN.", "Only some starts reach its moments, and DFT often gives such a metal moments that the real one lacks, so this one's may not be real."]}, "run_times": {"relaxation_and_ground_state": ["The learned potential PET-MAD, first guess at the structure, which DFT may not use (5 atoms): 9 s on 4 vCPUs (AMD EPYC).", "r²SCAN single point, 12 runs: from 5 s (5 atoms, 578 k-points, light settings) to 17 s (5 atoms, 1,350 k-points, spin-polarised) on 4 vCPUs (AMD EPYC), summing to 1.9 min.", "r²SCAN single point, 3 runs (10 atoms, spin-polarised): from 8 s (675 k-points) to 17 s (392 k-points, light settings) on 16 vCPUs (AMD EPYC), summing to 39 s.", "r²SCAN relaxation, 2 runs (spin-polarised): 6 s (10 atoms, 361 k-points, 5 steps) and 8 s (5 atoms, 675 k-points, 4 steps) on 16 vCPUs (AMD EPYC).", "r²SCAN relaxation (5 atoms, 675 k-points, 5 steps): 9 s on 4 vCPUs (AMD EPYC).", "r²SCAN relaxation (5 atoms, 675 k-points, spin-polarised, 6 steps): 37 s on 16 vCPUs (AMD EPYC).", "r²SCAN single point with band energies (5 atoms, 1,350 k-points, bands at 319 k-points, spin-polarised): 11 s on 16 vCPUs (AMD EPYC).", "Together these used 36 vCPU-minutes."]}}